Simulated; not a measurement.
{"material": "P6₃/mmc La(0001) on P2₁3 PtAl(100)", "family": "joints between two conductors", "design": {"substrate": "PtAl", "film": "La", "fit": 1}, "method": "One abrupt interface between two stoichiometric slabs in vacuum, at 0 K, with the film strained to the substrate. Indices are on the axes of each space group's standard setting. Each crystal was relaxed beforehand in r²SCAN+rVV10 in VASP. The learned potential PET-MAD ranked its faces and endings, and with D3 chose the arrangement, and but for magnetic metals and some other magnets set the film's thinning and inner displacements and each slab's far face, which DFT holds as they are. r²SCAN+rVV10 in our DFT code (PAW, 480 eV, dipole correction) relaxed up to 6 Å on each side of the interface, and the same atoms of each slab alone, for up to three pairs of endings. The values are those of the pair with the highest work of separation less the cost of its two cuts, which is the potential's less what the bare slabs gain in DFT.", "check_against_measurements": {"summary": "The works were compared with published values for 30 pairs. The 6 pairs of solid elements, whose values rest on estimated surface energies, were 0.27 J/m² off (root mean square), but the 24 of a metal on a carbide, nitride or boride, mostly measured as liquid drops and then raised by 28% (the median by which the solid metals' calculated surface energies exceed their liquids' measured surface tensions), were 1.3 J/m² too high on average, and their differences hardly beat predicting none (1.15 against 1.26 J/m²). The work functions of 41 faces, nearly all of elements, were 0.31 eV off, and 0.11 eV too low on average. Works between other compounds, and the distance, are unchecked. About a fifth of the library was added after this comparison: most of its magnets, ordered alloys and semimetals, every crystal of over 24 atoms, and those with Pr, Nd or a noble gas.", "properties": {"work of separation": {"bar": "missed, with an error in a change of 1.18 J/m², against a bar of 0.45 and 1.44 for predicting no change", "least_change_taken_as_resolved": "1.45 J/m²"}, "contact potential": {"bar": "missed, with an error in a change of 0.41 eV, against a bar of 0.30 and 0.82 for predicting no change", "least_change_taken_as_resolved": "0.45 eV"}}}, "warnings": ["Nothing tests how far the two crystals would react in time, or whether this interface could be grown. Other faces, endings or oxygen contents can give very different values."], "caution": "Some of these results are doubtful; see the notes after them.", "substrate": {"formula": "PtAl", "space_group": "P2_13", "lattice_lengths_A": [4.869, 4.869, 4.869], "face": "(100)", "cells_in_the_ending": 1, "outer_planes_before_relaxing": "PtAl, PtAl at 0.9 Å, PtAl at 2.4 Å", "on_the_relaxed_bare_face": "each element's outermost atom lies at a depth of 0.0 Å for Al and 0.0 Å for Pt", "bare_work_function_eV": 4.54}, "film": {"formula": "La", "space_group": "P6_3/mmc", "lattice_lengths_A": [3.75, 3.75, 11.956], "face": "(0001)", "cells_in_the_ending": 1, "outer_planes_before_relaxing": "La, La at 3.0 Å", "note": "The lattice lengths are the unstrained crystal's, and the bare levels the strained film's.", "bare_work_function_eV": 3.38}, "fit": "12 cells of La(0001) on 6 of PtAl(100), with [11-20] along [012], in 142.3 Å² and 168 atoms; the film is strained by +2.1% and −4.7% in the plane and +1.6% along its normal", "values": {"work_of_separation_J_per_m2": 2.79, "shortest_distance_across_A": 2.92, "contact_potential_eV": -1.16}, "standard_errors": {}, "definitions": {"work_of_separation_J_per_m2": "The energy to part the interface into two relaxed slabs, with the film still strained.", "shortest_distance_across_A": "The shortest distance between an atom of the substrate and one of the film.", "contact_potential_eV": "The film's work function less the substrate's, on the bare faces that join."}, "search": ["the learned potential PET-MAD, with D3's dispersion, relaxed 32 placings, and has a work of separation of 2.88 J/m² for this one", "PtAl ends, before relaxing and in one cell of its face, in PtAl, PtAl at 0.9 Å, PtAl at 2.4 Å", "La ends, before relaxing and in one cell of its face, in La, La at 3.0 Å"], "other_endings": [], "bonding": "shortest distance across 2.92 Å (La–Pt, the film's atom first); contacts within 1.17 times their covalent radii and 0.7 Å of both atoms' shortest: La–Pt 18.3 per nm² at 2.92–3.60 Å, La–Al 17.6 per nm² at 3.01–3.60 Å", "structure": {"cell_A": [[4.869, 9.738, 0.0], [-9.738, 9.738, 0.0], [0.0, 0.0, 35.84]], "symbols": "Pt Al Al Pt Pt Al Al Pt Pt Al Al Pt Pt Al Al Pt Pt Al Al Pt Pt Al Al Pt Pt Al Al Pt Pt Al Al Pt Pt Al Al Pt Pt Al Al Pt Pt Al Al Pt Pt Al Al Pt Pt Al Al Pt Pt Al Al Pt Pt Al Al Pt Pt Al Al Pt Pt Al Al Pt Pt Al Al Pt Pt Al Al Pt Pt Al Al Pt Pt Al Al Pt Pt Al Al Pt Pt Al Al Pt Pt Al Al Pt Pt Al Al Pt Pt Al Al Pt Pt Al Al Pt Pt Al Al Pt Pt Al Al Pt Pt Al Al Pt La La La La La La La La La La La La La La La La La La La La La La La La La La La La La La La La La La La La La La La La La La La La La La La La", "substrate_atoms": 120, "positions_from_the_learned_potential_A": [[-2.89, 7.72, 7.18], [-0.49, 6.84, 7.13], [-2.85, 5.32, 7.87], [-0.42, 9.28, 7.96], [-4.4, 6.82, 9.55], [-1.95, 7.77, 9.49], [-4.41, 9.26, 10.39], [-1.98, 5.33, 10.41], [-2.9, 7.77, 11.92], [-0.46, 6.85, 11.92], [-2.9, 5.33, 12.83], [-0.47, 9.27, 12.83], [-4.4, 6.85, 14.33], [-1.97, 7.77, 14.37], [-4.42, 9.28, 15.3], [-1.97, 5.34, 15.26], [-2.93, 7.82, 16.83], [-0.45, 6.8, 16.89], [-2.99, 5.43, 17.6], [-0.46, 9.27, 17.66], [-2.89, 12.59, 7.18], [-0.49, 11.71, 7.13], [-2.85, 10.19, 7.87], [-0.42, 14.15, 7.96], [-4.4, 11.69, 9.55], [-1.95, 12.64, 9.49], [-4.41, 14.13, 10.39], [-1.98, 10.2, 10.41], [-2.9, 12.64, 11.92], [-0.46, 11.71, 11.92], [-2.9, 10.2, 12.83], [-0.45, 14.14, 12.83], [-4.41, 11.69, 14.36], [-1.97, 12.63, 14.32], [-4.4, 14.12, 15.24], [-1.98, 10.19, 15.25], [-2.9, 12.65, 16.79], [-0.48, 11.73, 16.7], [-2.9, 10.25, 17.73], [-0.53, 14.13, 17.74], [-2.89, 17.46, 7.18], [-5.36, 6.84, 7.13], [-2.85, 15.06, 7.87], [-5.28, 9.28, 7.96], [-4.4, 16.55, 9.55], [-6.82, 7.77, 9.49], [-4.41, 19.0, 10.39], [-1.98, 15.07, 10.41], [-7.77, 7.77, 11.92], [-5.33, 6.85, 11.92], [-2.9, 15.07, 12.82], [-5.33, 9.27, 12.83], [-4.39, 16.57, 14.33], [-6.84, 7.78, 14.35], [-4.41, 19.01, 15.26], [-1.97, 15.07, 15.23], [-7.79, 7.82, 16.82], [-5.36, 6.89, 16.73], [-2.94, 15.18, 17.6], [-5.43, 9.3, 17.86], [-7.76, 12.59, 7.18], [-5.36, 11.71, 7.13], [-7.72, 10.19, 7.87], [-5.28, 14.15, 7.96], [0.47, 1.95, 9.55], [-6.82, 12.64, 9.49], [0.46, 4.39, 10.39], [-6.85, 10.2, 10.41], [-7.77, 12.64, 11.92], [-5.33, 11.71, 11.92], [-7.77, 10.21, 12.82], [-5.34, 14.14, 12.83], [0.47, 1.98, 14.34], [-6.84, 12.64, 14.36], [0.44, 4.41, 15.3], [-6.83, 10.22, 15.25], [-7.8, 12.7, 16.81], [-5.31, 11.68, 16.89], [-7.85, 10.3, 17.59], [-5.31, 14.15, 17.68], [1.98, 7.72, 7.18], [-5.36, 16.58, 7.13], [2.02, 5.32, 7.87], [4.45, 9.28, 7.96], [0.47, 6.82, 9.55], [2.92, 7.77, 9.49], [0.46, 9.26, 10.39], [-6.85, 15.07, 10.41], [1.97, 7.77, 11.92], [-5.33, 16.58, 11.92], [1.96, 5.33, 12.83], [4.41, 9.27, 12.83], [0.46, 6.82, 14.36], [2.9, 7.76, 14.32], [0.47, 9.25, 15.23], [-6.84, 15.06, 15.26], [1.97, 7.78, 16.77], [-5.34, 16.6, 16.74], [1.96, 5.37, 17.73], [4.35, 9.25, 17.76], [1.98, 12.59, 7.18], [-0.49, 1.97, 7.13], [2.02, 10.19, 7.87], [-0.42, 4.41, 7.96], [0.47, 11.69, 9.55], [-1.95, 2.9, 9.49], [0.46, 14.13, 10.39], [2.89, 10.2, 10.41], [1.97, 12.64, 11.92], [-0.46, 1.98, 11.92], [1.97, 10.2, 12.81], [-0.47, 4.4, 12.84], [0.48, 11.71, 14.32], [-1.98, 2.91, 14.37], [0.46, 14.14, 15.27], [2.91, 10.21, 15.23], [-2.93, 2.94, 16.89], [-0.49, 2.03, 16.77], [1.93, 10.29, 17.59], [-0.56, 4.45, 17.88], [0.83, 8.28, 28.71], [-1.1, 9.37, 25.92], [1.81, 10.89, 22.98], [-0.38, 11.34, 19.78], [-6.88, 14.77, 28.71], [0.93, 6.12, 25.92], [4.07, 8.33, 22.98], [1.66, 8.15, 19.78], [-4.85, 11.53, 28.71], [-6.78, 12.61, 25.92], [-3.43, 14.88, 22.81], [-6.89, 12.54, 19.8], [-2.82, 8.28, 28.71], [-4.75, 9.37, 25.92], [-2.0, 10.87, 22.93], [-4.63, 9.9, 20.59], [2.45, 11.53, 28.71], [0.52, 12.61, 25.92], [-1.48, 4.6, 23.17], [-3.16, 3.8, 20.16], [-5.25, 18.02, 28.71], [2.55, 9.37, 25.92], [-8.84, 11.43, 22.68], [-0.8, 1.5, 19.91], [-3.23, 14.77, 28.71], [-5.16, 15.86, 25.92], [-6.83, 8.15, 23.21], [-5.39, 16.13, 19.91], [-1.2, 11.53, 28.71], [-3.13, 12.61, 25.92], [-0.45, 13.89, 22.99], [-3.13, 13.1, 19.85], [-0.79, 5.04, 28.71], [-2.72, 6.12, 25.92], [0.3, 8.09, 22.8], [-2.01, 7.67, 19.82], [-8.5, 11.53, 28.71], [-0.69, 2.88, 25.92], [2.44, 4.94, 23.01], [0.34, 5.01, 20.62], [-6.47, 8.28, 28.71], [-8.4, 9.37, 25.92], [-5.15, 11.63, 23.1], [-8.02, 8.49, 20.03], [-4.44, 5.04, 28.71], [-1.5, 15.86, 25.92], [-3.44, 7.32, 22.82], [-5.62, 6.43, 19.85]], "relaxed_positions_A": [[-2.89, 7.72, 7.18], [-0.49, 6.84, 7.13], [-2.85, 5.32, 7.87], [-0.42, 9.28, 7.96], [-4.4, 6.82, 9.55], [-1.95, 7.77, 9.49], [-4.41, 9.26, 10.39], [-1.98, 5.33, 10.41], [-2.9, 7.77, 11.92], [-0.46, 6.85, 11.92], [-2.9, 5.33, 12.82], [-0.47, 9.27, 12.82], [-4.41, 6.86, 14.34], [-1.98, 7.77, 14.38], [-4.44, 9.3, 15.31], [-1.97, 5.35, 15.26], [-2.95, 7.84, 16.82], [-0.46, 6.81, 16.92], [-3.01, 5.44, 17.58], [-0.47, 9.29, 17.69], [-2.89, 12.59, 7.18], [-0.49, 11.71, 7.13], [-2.85, 10.19, 7.87], [-0.42, 14.15, 7.96], [-4.4, 11.69, 9.55], [-1.95, 12.64, 9.49], [-4.41, 14.13, 10.39], [-1.98, 10.2, 10.41], [-2.9, 12.64, 11.92], [-0.46, 11.71, 11.92], [-2.91, 10.19, 12.83], [-0.46, 14.15, 12.82], [-4.42, 11.7, 14.35], [-1.99, 12.63, 14.34], [-4.4, 14.13, 15.24], [-1.99, 10.19, 15.26], [-2.92, 12.63, 16.79], [-0.48, 11.76, 16.7], [-2.93, 10.25, 17.75], [-0.55, 14.14, 17.76], [-2.89, 17.46, 7.18], [-5.36, 6.84, 7.13], [-2.85, 15.06, 7.87], [-5.28, 9.28, 7.96], [-4.4, 16.55, 9.55], [-6.82, 7.77, 9.49], [-4.41, 19.0, 10.39], [-1.98, 15.07, 10.41], [-7.77, 7.77, 11.92], [-5.33, 6.85, 11.92], [-2.9, 15.06, 12.81], [-5.33, 9.28, 12.81], [-4.4, 16.58, 14.32], [-6.85, 7.79, 14.35], [-4.42, 19.03, 15.25], [-1.97, 15.07, 15.22], [-7.81, 7.83, 16.79], [-5.36, 6.91, 16.73], [-2.94, 15.2, 17.6], [-5.46, 9.27, 17.91], [-7.76, 12.59, 7.18], [-5.36, 11.71, 7.13], [-7.72, 10.19, 7.87], [-5.28, 14.15, 7.96], [0.47, 1.95, 9.55], [-6.82, 12.64, 9.49], [0.46, 4.39, 10.39], [-6.85, 10.2, 10.41], [-7.77, 12.64, 11.92], [-5.33, 11.71, 11.92], [-7.77, 10.2, 12.82], [-5.34, 14.14, 12.82], [0.45, 1.99, 14.34], [-6.85, 12.65, 14.37], [0.42, 4.43, 15.32], [-6.83, 10.22, 15.24], [-7.81, 12.71, 16.81], [-5.32, 11.68, 16.93], [-7.86, 10.3, 17.56], [-5.33, 14.17, 17.67], [1.98, 7.72, 7.18], [-5.36, 16.58, 7.13], [2.02, 5.32, 7.87], [4.45, 9.28, 7.96], [0.47, 6.82, 9.55], [2.92, 7.77, 9.49], [0.46, 9.26, 10.39], [-6.85, 15.07, 10.41], [1.97, 7.77, 11.92], [-5.33, 16.58, 11.92], [1.96, 5.32, 12.83], [4.41, 9.28, 12.81], [0.44, 6.83, 14.36], [2.89, 7.76, 14.34], [0.46, 9.26, 15.25], [-6.86, 15.07, 15.27], [1.96, 7.77, 16.79], [-5.34, 16.62, 16.71], [1.92, 5.39, 17.76], [4.36, 9.28, 17.77], [1.98, 12.59, 7.18], [-0.49, 1.97, 7.13], [2.02, 10.19, 7.87], [-0.42, 4.41, 7.96], [0.47, 11.69, 9.55], [-1.95, 2.9, 9.49], [0.46, 14.13, 10.39], [2.89, 10.2, 10.41], [1.97, 12.64, 11.92], [-0.46, 1.98, 11.92], [1.97, 10.19, 12.81], [-0.47, 4.41, 12.82], [0.47, 11.71, 14.32], [-1.99, 2.92, 14.37], [0.45, 14.15, 15.26], [2.9, 10.21, 15.23], [-2.94, 2.96, 16.84], [-0.49, 2.07, 16.75], [1.92, 10.31, 17.58], [-0.59, 4.43, 17.94], [1.88, 9.2, 28.98], [-0.06, 10.28, 26.2], [1.92, 11.3, 23.2], [-0.51, 11.39, 19.77], [-5.83, 15.69, 28.98], [1.97, 7.04, 26.2], [3.84, 8.34, 23.12], [1.59, 8.29, 19.86], [-3.81, 12.44, 28.98], [-5.74, 13.53, 26.2], [-3.7, 14.88, 23.07], [-7.02, 12.57, 19.78], [-1.78, 9.2, 28.98], [-3.71, 10.28, 26.2], [-1.77, 11.35, 23.23], [-4.57, 10.01, 20.62], [3.5, 12.44, 28.98], [1.57, 13.53, 26.2], [-1.55, 5.06, 23.26], [-3.09, 3.72, 20.05], [-4.21, 18.93, 28.98], [3.6, 10.28, 26.2], [-8.96, 11.49, 23.08], [-0.77, 1.57, 19.85], [-2.18, 15.69, 28.98], [-4.11, 16.77, 26.2], [-7.05, 8.3, 23.34], [-5.46, 16.16, 19.81], [-0.15, 12.44, 28.98], [-2.08, 13.53, 26.2], [-0.27, 14.44, 23.26], [-3.28, 13.16, 19.84], [0.25, 5.95, 28.98], [-1.68, 7.04, 26.2], [0.12, 8.23, 23.19], [-2.01, 7.61, 19.82], [-7.46, 12.44, 28.98], [0.35, 3.79, 26.2], [2.43, 5.08, 23.21], [0.49, 5.08, 20.72], [-5.43, 9.2, 28.98], [-7.36, 10.28, 26.2], [-5.45, 11.73, 23.19], [-8.02, 8.46, 20.01], [-3.4, 5.95, 28.98], [-0.46, 16.77, 26.2], [-3.63, 8.03, 23.22], [-5.47, 6.5, 19.84]], "largest_force_eV_per_A": 0.06}, "notes_on_the_results": {"warnings": ["The joined cell has rearranged, moving an atom of La in La by 2.1 Å, and another search could end elsewhere.", "Alone, the slab of La has rearranged, moving an atom of La by 2.1 Å. Its bare levels are that slab's, and the work is measured against it."]}, "run_times": ["structure search with the learned potential PET-MAD and D3 (168 atoms): 606 s on 16 vCPUs (AMD EPYC).", "r²SCAN+rVV10 relaxation of a slab in our DFT code, 3 runs (120 to 168 atoms): 138 to 2,501 s each on 16 vCPUs (Intel Xeon).", "r²SCAN+rVV10 single point of a slab in our DFT code (168 atoms): 300 s on 60 vCPUs (AMD EPYC).", "r²SCAN+rVV10 single point of a slab in our DFT code (120 atoms): 257 s on 16 vCPUs (Intel Xeon).", "r²SCAN+rVV10 relaxation of a slab in our DFT code, 2 runs (48 atoms): 1,163 to 1,863 s each on 16 vCPUs (Intel Xeon).", "r²SCAN+rVV10 single point of a slab in our DFT code (48 atoms): 656 s on 16 vCPUs (Intel Xeon)."]}